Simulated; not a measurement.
{"formula": "NH6AsO4", "space_group": "I-42d", "property": "phonon spectrum", "method": {"name": "harmonic phonons by finite displacements in r²SCAN", "program": "Our DFT code for the forces and phonopy 4.13 for the interpolation, with our own scripts for the force constants and sums", "known_error": "In our tests of r²SCAN, 11 of 136 crystals with a measured structure had an imaginary mode, and in 7 crystals whose lowest mode was at 20i to 73i cm⁻¹, VASP's lay within 9 cm⁻¹ of it."}, "notes": ["The force constants are from frozen waves at 4 distinct wavevectors, on a superlattice that is at least 13 Å across.", "The LO–TO splitting is from Born charges and ε∞ found by perturbation theory in our DFT code with r²SCAN.", "The optical frequencies at Γ are without the shift of the longitudinal modes.", "The zone's boundary is listed only where a wave doubles the cell.", "The dispersion's lines are in the reciprocal axes of the conventional cell, and run from Γ up to the wave that doubles the primitive cell. A point with * is interpolated, which is least sure for the lowest branches, and can make a real mode imaginary. At ζ = 0 the longitudinal modes have their shift for that direction. A mode with * that lies below the lowest calculated one may be the interpolation's own error.", "A negative frequency is an imaginary one.", "Wavevectors q are in the reciprocal axes of the conventional cell.", "The remaining notes are on the crystal's structure and ground state.", "The gap in r²SCAN is typically 20 to 30% too narrow, by our tests."], "caution": "Some of these results are doubtful; see the notes after them.", "structure": {"cell": {"a": 7.583, "c": 7.798}, "sites": [["N", "4a", 0, 0, 0], ["H", "8d", 0.3451, 0.25, 0.125], ["H", "16e", 0.0194, 0.6104, 0.3245], ["As", "4b", 0, 0, 0.5], ["O", "16e", 0.0916, 0.6604, 0.8718]], "relaxed_in": "r²SCAN", "starting_structure": "a calculated one from the Materials Project"}, "values": {"has_imaginary_modes": true, "most_imaginary_frequency_cm-1": -727, "most_imaginary_at": "q = (0, 0, 1)", "highest_frequency_cm-1": 3333, "optical_frequencies_at_gamma_cm-1": [-711, -711, -708, 53, 53, 85, 131, 131, 171, 176, 185, 185, 195, 195, 198, 233, 268, 302, 302, 327, 338, 338, 348, 350, 350, 394, 409, 409, 473, 484, 537, 591, 597, 597, 772, 865, 883, 887, 887, 921, 921, 924, 1087, 1244, 1267, 1270, 1270, 1383, 1385, 1388, 1388, 1415, 1444, 1498, 1498, 1527, 1527, 1692, 1735, 1765, 1789, 3239, 3241, 3272, 3276, 3282, 3282, 3286, 3286], "highest_longitudinal_frequency_at_gamma_cm-1": 3333, "frequencies_at_zone_boundary_cm-1": {"q = (0, 0, 1)": [-727, -727, 51, 51, 67, 67, 79, 79, 107, 107, 164, 164, 191, 191, 193, 193, 245, 245, 267, 267, 268, 268, 342, 342, 355, 355, 355, 355, 429, 429, 479, 479, 503, 503, 589, 589, 746, 746, 818, 818, 899, 899, 903, 903, 1043, 1043, 1262, 1262, 1266, 1266, 1384, 1384, 1388, 1388, 1470, 1470, 1500, 1500, 1527, 1527, 1710, 1710, 1777, 1777, 3237, 3237, 3283, 3283, 3286, 3286, 3297, 3297], "q = (1/2, 1/2, 0)": [-714, -714, -77, -77, 57, 57, 79, 79, 113, 113, 136, 136, 160, 160, 168, 168, 195, 195, 250, 250, 321, 321, 348, 348, 352, 352, 359, 359, 401, 401, 485, 485, 528, 528, 594, 594, 788, 788, 821, 821, 890, 890, 927, 927, 1095, 1095, 1254, 1254, 1276, 1276, 1385, 1385, 1387, 1387, 1430, 1430, 1515, 1515, 1522, 1522, 1709, 1709, 1778, 1778, 3237, 3237, 3274, 3274, 3284, 3284, 3312, 3312], "q = (1/2, 0, 1/2)": [-706, -701, -176, 44, 50, 71, 73, 76, 102, 123, 135, 148, 149, 168, 180, 187, 197, 242, 256, 260, 271, 304, 342, 348, 351, 352, 363, 374, 396, 406, 477, 478, 496, 560, 594, 595, 677, 790, 835, 853, 888, 892, 917, 948, 980, 1081, 1253, 1264, 1273, 1276, 1382, 1385, 1386, 1390, 1424, 1473, 1499, 1516, 1518, 1529, 1700, 1708, 1771, 1783, 3236, 3239, 3275, 3277, 3284, 3285, 3292, 3317]}, "dispersion_cm-1": {"(ζ, 0, 0)": {"ζ = 0": [-711, -708, -159, 0, 0, 0, 53, 56, 85, 131, 131, 171, 176, 185, 193, 195, 198, 233, 262, 268, 302, 327, 334, 338, 348, 349, 350, 394, 396, 409, 473, 484, 537, 591, 596, 597, 712, 772, 865, 883, 887, 889, 921, 924, 1087, 1176, 1244, 1267, 1270, 1271, 1383, 1385, 1388, 1390, 1415, 1444, 1498, 1520, 1527, 1530, 1692, 1735, 1765, 1789, 3239, 3241, 3272, 3276, 3282, 3283, 3286, 3333], "ζ = 5/12*": [-760, -674, -98, 29, 42, 64, 69, 83, 101, 102, 137, 141, 169, 169, 185, 191, 196, 234, 254, 263, 265, 320, 343, 346, 348, 355, 355, 383, 401, 411, 473, 487, 510, 571, 590, 597, 728, 785, 844, 853, 886, 904, 912, 921, 1067, 1145, 1247, 1265, 1268, 1276, 1383, 1385, 1388, 1390, 1427, 1448, 1499, 1519, 1524, 1530, 1697, 1726, 1769, 1784, 3238, 3239, 3274, 3277, 3283, 3284, 3292, 3324], "ζ = 1/2*": [-759, -679, -64, 33, 49, 68, 74, 86, 95, 110, 127, 149, 156, 171, 181, 190, 197, 236, 253, 260, 265, 316, 344, 347, 348, 355, 356, 378, 402, 415, 474, 486, 504, 562, 590, 596, 733, 790, 838, 839, 887, 905, 912, 917, 1060, 1129, 1249, 1264, 1268, 1276, 1383, 1385, 1388, 1390, 1434, 1451, 1499, 1516, 1525, 1529, 1699, 1723, 1771, 1783, 3238, 3238, 3275, 3278, 3284, 3284, 3294, 3321], "ζ = 1": [-727, -727, 51, 51, 67, 67, 79, 79, 107, 107, 164, 164, 191, 191, 193, 193, 245, 245, 267, 267, 268, 268, 342, 342, 355, 355, 355, 355, 429, 429, 479, 479, 503, 503, 589, 589, 746, 746, 818, 818, 899, 899, 903, 903, 1043, 1043, 1262, 1262, 1266, 1266, 1384, 1384, 1388, 1388, 1470, 1470, 1500, 1500, 1527, 1527, 1710, 1710, 1777, 1777, 3237, 3237, 3283, 3283, 3286, 3286, 3297, 3297]}, "(ζ, ζ, 0)": {"ζ = 0": [-711, -708, -159, 0, 0, 0, 53, 56, 85, 131, 131, 171, 176, 185, 193, 195, 198, 233, 262, 268, 302, 327, 334, 338, 348, 349, 350, 394, 396, 409, 473, 484, 537, 591, 596, 597, 712, 772, 865, 883, 887, 889, 921, 924, 1087, 1176, 1244, 1267, 1270, 1271, 1383, 1385, 1388, 1390, 1415, 1444, 1498, 1520, 1527, 1530, 1692, 1735, 1765, 1789, 3239, 3241, 3272, 3276, 3282, 3283, 3286, 3333], "ζ = 1/4*": [-714, -710, -151, 36, 56, 57, 65, 79, 84, 116, 130, 151, 170, 172, 182, 187, 208, 223, 239, 264, 304, 323, 340, 343, 346, 353, 354, 383, 401, 405, 474, 487, 518, 574, 591, 597, 734, 783, 848, 862, 885, 895, 923, 926, 1078, 1146, 1246, 1263, 1272, 1275, 1383, 1385, 1389, 1389, 1421, 1440, 1503, 1520, 1525, 1527, 1695, 1728, 1769, 1786, 3238, 3239, 3273, 3275, 3283, 3284, 3293, 3327], "ζ = 3/8*": [-715, -712, -127, 32, 48, 67, 68, 84, 105, 113, 134, 138, 164, 166, 173, 179, 193, 204, 243, 258, 315, 321, 344, 347, 347, 355, 355, 371, 398, 406, 480, 487, 514, 551, 592, 596, 759, 794, 834, 834, 887, 893, 925, 928, 1080, 1119, 1250, 1259, 1274, 1277, 1384, 1386, 1388, 1388, 1425, 1435, 1509, 1519, 1523, 1523, 1701, 1719, 1773, 1782, 3237, 3238, 3273, 3275, 3284, 3284, 3302, 3321], "ζ = 1/2": [-714, -714, -77, -77, 57, 57, 79, 79, 113, 113, 136, 136, 160, 160, 168, 168, 195, 195, 250, 250, 321, 321, 348, 348, 352, 352, 359, 359, 401, 401, 485, 485, 528, 528, 594, 594, 788, 788, 821, 821, 890, 890, 927, 927, 1095, 1095, 1254, 1254, 1276, 1276, 1385, 1385, 1387, 1387, 1430, 1430, 1515, 1515, 1522, 1522, 1709, 1709, 1778, 1778, 3237, 3237, 3274, 3274, 3284, 3284, 3312, 3312]}, "(0, 0, ζ)": {"ζ = 0": [-711, -711, -494, 0, 0, 0, 53, 53, 85, 131, 131, 171, 185, 185, 195, 195, 198, 233, 268, 277, 302, 302, 331, 338, 338, 348, 350, 350, 409, 409, 411, 473, 484, 537, 591, 597, 597, 772, 865, 883, 887, 887, 921, 921, 924, 1087, 1244, 1270, 1270, 1279, 1383, 1385, 1388, 1388, 1421, 1444, 1498, 1498, 1527, 1527, 1692, 1735, 1765, 1789, 3239, 3241, 3272, 3282, 3282, 3286, 3286, 3304], "ζ = 1/2*": [-721, -721, -347, 31, 31, 61, 62, 62, 77, 122, 122, 170, 187, 187, 201, 201, 214, 237, 259, 268, 283, 283, 319, 347, 347, 354, 359, 359, 395, 413, 413, 476, 482, 573, 583, 592, 592, 783, 846, 864, 892, 892, 912, 912, 955, 1092, 1252, 1266, 1266, 1277, 1384, 1385, 1385, 1387, 1425, 1498, 1499, 1499, 1527, 1527, 1699, 1711, 1768, 1786, 3235, 3241, 3279, 3283, 3283, 3287, 3287, 3304], "ζ = 1": [-727, -727, 51, 51, 67, 67, 79, 79, 107, 107, 164, 164, 191, 191, 193, 193, 245, 245, 267, 267, 268, 268, 342, 342, 355, 355, 355, 355, 429, 429, 479, 479, 503, 503, 589, 589, 746, 746, 818, 818, 899, 899, 903, 903, 1043, 1043, 1262, 1262, 1266, 1266, 1384, 1384, 1388, 1388, 1470, 1470, 1500, 1500, 1527, 1527, 1710, 1710, 1777, 1777, 3237, 3237, 3283, 3283, 3286, 3286, 3297, 3297]}}, "density_of_states": {"bin_width_cm-1": 200, "percent_of_modes": [19, 16, 11, 3, 9, 2, 11, 8, 6, 0, 0, 0, 0, 0, 0, 0, 11], "percent_imaginary": 4.3}, "mean_frequency_cm-1": null, "zero_point_energy_meV_per_atom": null, "vibrational_entropy_J_per_K_mol_atoms": null, "isochoric_heat_capacity_J_per_K_mol_atoms": null}, "ground_state": {"method": "r²SCAN", "program": "our DFT code", "energy_above_hull_meV_per_atom": 34, "magnetic_order": "none"}, "notes_on_the_results": {"notes": ["There are imaginary modes at 4 of the 4 wavevectors that were calculated. The lowest calculated mode is 727i cm⁻¹ at the zone-boundary point q = (0, 0, 1). It has 76% of its kinetic energy on H and 14% on O, and moves the atoms mostly perpendicular to c. H moves furthest. So the crystal would distort at 0 K, unless zero-point motion prevents it. Heat can make such a structure stable, which harmonic phonons can't show.", "The sums over the modes don't count as values, since they need every mode to be real. With every imaginary mode, which is 4.3% of all, taken as a real one of the same size, the sums over the zone give a mean frequency of 1005 cm⁻¹, a zero-point energy of 187.0 meV per atom, and at 298 K an entropy of 12.6 and a heat capacity of 11.4 J/(K·mol of atoms). The lowest gap in the spectrum runs from 797 to 811 cm⁻¹.", "The remaining notes are on the crystal's structure and ground state.", "Learned potentials relaxed some other structures of this formula and put them higher, and DFT didn't calculate them, so one may still be lower."]}, "run_times": {"this_property": ["Our DFT code, r²SCAN single point (24 atoms, 4×4×4 k-mesh): 16 s on 4 vCPUs (AMD EPYC).", "Our DFT code, r²SCAN single point, 84 runs: from 6 s (24 atoms, 4×4×4 k-mesh) to 16 s (48 atoms, 32 k-points) on 16 vCPUs, summing to 15 min.", "Our DFT code, r²SCAN DFPT permittivity and Born charges with their ground state (24 atoms, 45 k-points, further k-points of its own for the field's response): 7 s on 16 vCPUs (AMD EPYC).", "phonopy, phonon spectrum and thermal properties from given force constants (24 atoms): 5 s on 4 vCPUs (AMD EPYC).", "phonopy, phonon density of states from given force constants (24 atoms): 3 s on 4 vCPUs (AMD EPYC).", "phonopy, phonon dispersion from given force constants (24 atoms): 2 s on 4 vCPUs (AMD EPYC).", "Together these used 4.0 vCPU-hours."]}}